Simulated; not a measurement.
{"formula": "Gd3Os", "space_group": "Pnma", "property": "plasma frequency and Fermi velocity", "method": {"name": "r²SCAN", "program": "The DFT code and BoltzTraP2 26.3.1", "known_error": "In our tests on 28 metals, its plasma frequencies missed the measured ones by 13% in the median and were mostly too high, most of all in the magnets Fe and FeSn, at 1.7 and 2.6 times the measured."}, "notes": ["BoltzTraP2 interpolated the bands from 2655 irreducible k-points. The sums over the Fermi surface are at 300 K, without spin–orbit coupling. The plasma frequency is Drude's, unscreened. All electrons are taken to have one mean free path λ, which isn't calculated. Correlations that make electrons heavier are left out.", "These are the figures of the magnetic order that is given, and can change much with that order.", "The remaining notes are on the crystal's structure and ground state.", "r²SCAN can choose the wrong magnetic order in a metal."], "caution": "The crystal's structure or ground state is in some doubt; see the notes after the results.", "structure": {"cell": {"a": 7.406, "b": 9.199, "c": 6.417}, "sites": [["Gd", "4c", 0.0447, 0.25, 0.1308], ["Gd", "8d", 0.1744, 0.0638, 0.6693], ["Os", "4c", 0.3871, 0.25, 0.9619]], "relaxed_in": "r²SCAN", "starting_structure": "a calculated one from the Open Quantum Materials Database"}, "values": {"plasma_frequency_eV": 1.47, "rms_fermi_velocity_1e5_m_per_s": 1.85, "resistivity_times_mean_free_path_1e-16_ohm_m2": 46.3, "lowest_plasma_frequency_eV": 1.29, "highest_plasma_frequency_eV": 1.61, "resistivity_times_mean_free_path_along_best_axis_1e-16_ohm_m2": 40.8, "resistivity_times_mean_free_path_along_worst_axis_1e-16_ohm_m2": 60.5}, "ground_state": {"method": "r²SCAN", "program": "dft", "energy_above_hull_meV_per_atom": 0, "magnetic_order": "antiferromagnetic", "kind_of_order_is_decided_in_this_method": false}, "notes_on_the_results": {"notes": ["The plasma frequency is 1.61 eV along a, 1.49 along c and 1.29 along b, with a root mean square of 1.47. On their own k-mesh, these sums have 0.66 states per eV and atom at the Fermi level.", "The resistivity times λ is 40.8 × 10⁻¹⁶ Ω m² along a, 42.1 along c and 60.5 along b, with a harmonic mean of 46.3.", "The remaining notes are on the crystal's structure and ground state.", "The magnetic order is undecided, since the lowest states are too close to rank with confidence.", "A non-collinear magnetic order, of which none was calculated, is likely to be lower.", "In its magnetic order, a distortion strains the crystal by up to 0.4% and shifts atoms by up to 0.02 Å, which is averaged out in the structure that is given."]}, "run_times": {"this_property": ["r²SCAN single point with band energies, 14 runs (16 atoms, 200 k-points, spin-polarised): from 2.5 min (bands at 57 k-points) to 8.3 min (bands at 495 k-points) on 16 vCPUs (AMD EPYC), summing to 83 min.", "BoltzTraP2, band interpolation and Boltzmann transport, 5 runs (16 atoms, 18 bands): from 4 s (57 irreducible k-points) to 35 s (2,655 irreducible k-points) on 4 vCPUs, summing to 56 s.", "Together these used 22 vCPU-hours."]}}